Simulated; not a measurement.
{"formula": "Ba3Bi2TeO9", "space_group": "P-3c1", "property": "the gap in a hybrid made for molecules, with unscreened exchange at long range", "method": {"name": "a long-range corrected hybrid, starting from the crystal as relaxed in r²SCAN", "program": "dft", "settings": {"hybrid": "CAM-B3LYP"}, "run_in": "CAM-B3LYP", "as_run": ["The DFT code calculated the crystal as relaxed in r²SCAN, with no atom moved, in CAM-B3LYP, which has 19% exact exchange at short range and 65% at long range, with parameters fitted to molecules."], "in_general": "CAM-B3LYP (Yanai et al., 2004) and LC-ωPBE (Vydrov and Scuseria, 2006) lack a crystal's screening. Spin–orbit coupling and zero-point motion are left out. Allowing for those, in our tests CAM-B3LYP's gaps were 1 to 3 eV too wide in semiconductors and main-group oxides, and LC-ωPBE's 4 to 5, reaching 5 and 7 with partly filled d shells. CAM-B3LYP was within about 1 eV in alkali halides and alkaline-earth fluorides. The DFT code gives the levels and the moments. Our own scripts find the band edges, taking levels between the k-mesh's points from a like hybrid of shorter range.", "caveats": ["Spin–orbit coupling, which is left out, may narrow this gap. In our tests on 266 insulators with bismuth, pooled over methods from PBE and r²SCAN to hybrids and G₀W₀, it took 0.45 eV off the gap in the median, and up to 1.7."]}, "notes": ["The DFT code calculated the crystal as relaxed in r²SCAN, with no atom moved, in CAM-B3LYP, which has 19% exact exchange at short range and 65% at long range, with parameters fitted to molecules."], "values": {"band_gap_by_CAM-B3LYP_in_eV": 5.89}, "structure": {"cell": {"a": 6.212, "c": 14.819}, "sites": [["Ba", "2a", 0, 0, 0.25], ["Ba", "4d", "1/3", "2/3", 0.081], ["Bi", "4d", "1/3", "2/3", 0.3324], ["Te", "2b", 0, 0, 0], ["O", "6f", 0.4459, 0, 0.25], ["O", "12g", 0.0759, 0.2857, 0.9248]], "relaxed_in": "r²SCAN", "starting_structure": "a measured one from the Crystallography Open Database"}, "notes_on_the_results": {"notes": ["Band gap (CAM-B3LYP): 5.89 eV, indirect, from a point near k = (0.01, 0.25, 0.11) to Γ. At their nearest, the two edges' k-points lie 0.30 Å⁻¹ apart. The least direct gap is 6.05 eV, at Γ. Spin–orbit coupling, which is left out, may narrow this gap. In our tests on 266 insulators with bismuth, pooled over methods from PBE and r²SCAN to hybrids and G₀W₀, it took 0.45 eV off the gap in the median, and up to 1.7. r²SCAN's own gap is 2.61 eV, and its least direct gap is 2.74 eV. Here k is in the reciprocal axes of the conventional cell."]}, "run_times": {"this_calculation": ["CAM-B3LYP single point (30 atoms, 36 k-points): 3.9 min on 16 vCPUs (AMD EPYC).", "The DFT code, double-range-separated hybrid single point with band energies (30 atoms, 36 k-points, bands at 6 k-points): 7.7 min on 16 vCPUs (AMD EPYC).", "Together these used 3.1 vCPU-hours."]}}